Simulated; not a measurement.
{"formula": "CdSe", "space_group": "P6_3mc", "property": "a first look at the mean thermal expansion and, from orthorhombic up, each axis's", "method": {"name": "quasi-harmonic phonons in a learned potential, starting from the crystal as relaxed in r²SCAN+rVV10", "program": "the learned potential PET-MAD", "settings": {"potential": "PET-MAD"}, "run_in": "PET-MAD", "by_quantity": ["bulk modulus: PET-MAD, Reuss's bound at 300 K, on a structure that the potential relaxed and DFT didn't", "Grüneisen parameter: PET-MAD, quasi-harmonic to first order, on a structure that the potential relaxed and DFT didn't, at 300 K", "heat capacity: PET-MAD, quasi-harmonic to first order, at constant pressure, on a structure that the potential relaxed and DFT didn't, at 300 K", "linear thermal expansion: PET-MAD, quasi-harmonic to first order, on a structure that the potential relaxed and DFT didn't, at 300 K; a mean over directions", "mean linear thermal expansion: PET-MAD, quasi-harmonic to first order, on a structure that the potential relaxed and DFT didn't; a mean over directions"], "in_general": "The potential, not DFT, relaxes the crystal, whose phonons are calculated with it pulled and pushed. Grüneisen's relation gives the expansion, at the volume of 0 K. A potential's phonons can change erratically with strain. Which axis expands most is often wrong. The potential gives the forces and stresses. Our own scripts relax the crystal and take its compliance and force constants by finite differences, phonopy interpolates those, and the scripts sum over the modes.", "caveats": ["This first-order formula was chosen here over the full quasi-harmonic one because it matched measured expansions better, and this crystal may have been among those compared."]}, "caution": "Some of these results are doubtful; see the notes after them.", "structure": {"cell": {"a": 4.317, "c": 7.041}, "sites": [["Cd", "2b", "1/3", "2/3", 0], ["Se", "2b", "1/3", "2/3", 0.3759]], "relaxed_in": "r²SCAN+rVV10", "starting_structure": "a measured one from the Crystallography Open Database"}, "values": {"mean_linear_thermal_expansion_at_300_K_by_a_learned_potential_in_10⁻⁶/K": 8.4, "mean_linear_thermal_expansion_from_300_to_1000_K_by_a_learned_potential_in_10⁻⁶/K": 8.7, "mean_Grüneisen_parameter_at_300_K_by_a_learned_potential": 0.86, "thermal_pressure_coefficient_at_300_K_by_a_learned_potential_in_MPa/K": 1.19, "Reuss_bulk_modulus_at_300_K_by_a_learned_potential_in_GPa": "46.4 (and 48.1 at 0 K without vibrations)", "heat_capacity_at_constant_pressure_at_300_K_by_a_learned_potential_in_J/(K·mol_of_atoms)": 24.3, "thermal_expansion_along_a_at_300_K_by_a_learned_potential_in_10⁻⁶/K": 10.8, "thermal_expansion_along_b_at_300_K_by_a_learned_potential_in_10⁻⁶/K": 10.8, "thermal_expansion_along_c_at_300_K_by_a_learned_potential_in_10⁻⁶/K": 3.4}, "notes_on_the_results": {"notes": ["Thermal expansion, quasi-harmonic to first order, in the learned potential PET-MAD, which learned r²SCAN. The potential itself relaxed the crystal, to 28.84 Å³ per atom, and every value here is for that structure, which DFT didn't relax. The phonons are on a dense mesh, with the crystal pulled and pushed a little. The axes are those of its cell in P6_3mc, with a = 4.34 and c = 7.08 Å. The values along them are very unsure: the length of our pulls alone can part two equivalent directions by 10 × 10⁻⁶/K, as it did when hcp Zr was treated as orthorhombic. It leaves out electrons, spins, defects, melting and other changes of phase, and any anharmonicity beyond the modes' shift with strain.", "At 300 K the mean linear coefficient is 8.4 × 10⁻⁶/K: 10.8 across c and 3.4 along c. The mean coefficient is 5.0 at 100 K, 7.7 at 200 K, 8.6 at 400 K, 8.7 at 500 K, 8.8 at 700 K, 8.9 at 1000 K and 8.9 at 1300 K, and averages 8.7 from 300 to 1000 K. The modes and the stiffness are kept as at 0 K, so a real crystal's coefficient usually rises further when hot.", "At 300 K the coefficient is the mean Grüneisen parameter, 0.86, times the heat capacity, 1.38 J/(K cm³), over three times the bulk modulus, 47.3 GPa by Reuss's bound, all at the volume that zero-point motion gives at 0 K. The first two multiply to the thermal pressure coefficient, by which the pressure rises at fixed volume: 1.19 MPa/K.", "The lowest third of the modes, at 44 cm⁻¹ on average and with 71% of their kinetic energy on Cd, have a Grüneisen parameter of −0.65, and add −2.2 × 10⁻⁶/K to the mean coefficient. For the middle third (138 cm⁻¹, 53% on Cd) those are 1.53 and 4.9, and for the highest (179 cm⁻¹, 74% on Se) 1.77 and 5.6.", "Modes with a negative Grüneisen parameter, which stiffen as the crystal swells, take 2.3 × 10⁻⁶/K from the mean coefficient, which is 21% of what the rest adds. They lie at 44 cm⁻¹ on average, with 71% of their kinetic energy on Cd.", "If the cell were held, the thermal pressure would grow by 1.28 across c and 0.99 along c, in MPa/K. The compliances that turn that into strain, at the volume of 0 K, are S₁₁ + S₁₂ = 12.9, S₁₃ = −5.82 and S₃₃ = 18.6 per TPa.", "Zero-point motion changes the static crystal's volume by +0.37%, and warming to 300 K by a further +0.48%. That takes the bulk modulus from the static crystal's 48.1 GPa to 46.4. The heat capacity at 300 K is 24.1 J/(K·mol of atoms) at constant volume, and 24.3 at constant pressure."], "on_the_method": {"caveats": ["The phonons are on a dense mesh, with the crystal pulled and pushed a little. The axes are those of its cell in P6_3mc, with a = 4.34 and c = 7.08 Å. The values along them are very unsure: the length of our pulls alone can part two equivalent directions by 10 × 10⁻⁶/K, as it did when hcp Zr was treated as orthorhombic. It leaves out electrons, spins, defects, melting and other changes of phase, and any anharmonicity beyond the modes' shift with strain."]}}, "run_times": {"this_calculation": ["The learned potential PET-MAD, relaxation (4 atoms): 11 s on 4 vCPUs (AMD EPYC).", "The learned potential PET-MAD, relaxation, and quasi-harmonic phonons in supercells (4-atom unit cell): 91 s on 4 vCPUs (AMD EPYC).", "Together these used 6.8 vCPU-minutes."]}}